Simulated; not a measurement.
{"series": "Permittivity and gap: rutile TiO₂ with 1 Mg for Ti and 1 O vacancy in 8 formula units, in the lowest arrangement found, as a (110) film under biaxial strain", "what_changes": "the strain", "about": "These values are gathered from the members' own records, and the series may have further members that aren't given here. A pair of members is compared in the methods that have both. The methods disagree on it if two put it in opposite orders, each by more than any stated margin, and it's otherwise too close to tell if one is within that margin. Signs are counted likewise. A percentage is null where the mean size is within the margin. Agreement between methods doesn't show that they're right.", "quantities": [{"quantity": "1000 over the static permittivity normal to the film", "methods_and_checks": ["DFT in VASP at 0 K, in small ordered cells, from structures that the learned potential PET-MAD proposed. Each functional has its own relaxations. A ferroelectric cell's permittivity is that of one frozen domain. So a dopant or strain that makes it more polar can lower it here, and yet raise it at room temperature, by bringing the Curie point nearer. No such permittivity has a check against measurements. Of the checks against measurements that bear on such cells, r²SCAN+rVV10 passed 1 and missed 4, as the members' records say. It missed the check of changes with doping and alloying. A doped cell is one arrangement in one shape of cell, either of which can decide the sign of a change. Undoped rutile TiO₂ is much too soft here. Its permittivity in r²SCAN+rVV10 is about 270 along a and 440 along c, against a measured 90 and 167 at room temperature, and 115 and 251 at 4 K (Samara and Peercy). So it probably turns polar too readily with strain or dopants. In PBEsol even the stress-free crystal distorts, by its vibration at (½, ½, ¼), which the real one doesn't."], "members": [{"member": "−2%", "note": "By formal charges, its ions' shifts give a polarisation in µC/cm² of 15.2 in r²SCAN+rVV10, 16.2 in PBEsol and 15.8 in the LDA. Its own record lists a doubt.", "r²SCAN+rVV10": 15.2, "PBEsol": 13.5, "LDA": 14.6}, {"member": "0%", "note": "By formal charges, its ions' shifts give a polarisation in µC/cm² of 14.5 in r²SCAN+rVV10, 16.1 in PBEsol and 15.5 in the LDA. Its own record lists a doubt.", "r²SCAN+rVV10": 14.5, "PBEsol": 13.3, "LDA": 15.4}, {"member": "+2%", "note": "By formal charges, its ions' shifts give a polarisation in µC/cm² of 13.6 in r²SCAN+rVV10, 14.1 in PBEsol and 16.8 in the LDA. Its own record lists a doubt.", "r²SCAN+rVV10": 20.3, "PBEsol": 19.9, "LDA": 21.5}], "agreement": {"margin": 0.4, "all methods": {"on_each_member's_sign": {"agree": 3, "disagree": 0}, "on_each_pair's_order": {"agree": 2, "disagree": 1}}, "PBEsol against r²SCAN+rVV10": {"on_each_member's_sign": {"agree": 3, "disagree": 0}, "on_each_pair's_order": {"agree": 2, "disagree": 0, "too_close_to_tell": 1}, "mean_difference": -1.1, "mean_absolute_difference_as_percent_of_the_mean_size": 6.6, "mean_absolute_difference_in_changes_between_members_as_percent_of_their_mean_size": 22.4}, "LDA against r²SCAN+rVV10": {"on_each_member's_sign": {"agree": 3, "disagree": 0}, "on_each_pair's_order": {"agree": 2, "disagree": 1}, "mean_difference": 0.5, "mean_absolute_difference_as_percent_of_the_mean_size": 5.4, "mean_absolute_difference_in_changes_between_members_as_percent_of_their_mean_size": 31.0}}}, {"quantity": "1000 over the mean static permittivity", "methods_and_checks": ["DFT in VASP at 0 K, in small ordered cells, from structures that the learned potential PET-MAD proposed. Each functional has its own relaxations. A ferroelectric cell's permittivity is that of one frozen domain. So a dopant or strain that makes it more polar can lower it here, and yet raise it at room temperature, by bringing the Curie point nearer. No such permittivity has a check against measurements. Of the checks against measurements that bear on such cells, r²SCAN+rVV10 passed 1 and missed 4, as the members' records say. It missed the check of changes with doping and alloying. A doped cell is one arrangement in one shape of cell, either of which can decide the sign of a change. Undoped rutile TiO₂ is much too soft here. Its permittivity in r²SCAN+rVV10 is about 270 along a and 440 along c, against a measured 90 and 167 at room temperature, and 115 and 251 at 4 K (Samara and Peercy). So it probably turns polar too readily with strain or dopants. In PBEsol even the stress-free crystal distorts, by its vibration at (½, ½, ¼), which the real one doesn't."], "members": [{"member": "−2%", "note": "By formal charges, its ions' shifts give a polarisation in µC/cm² of 15.2 in r²SCAN+rVV10, 16.2 in PBEsol and 15.8 in the LDA. Its own record lists a doubt.", "r²SCAN+rVV10": 21.6, "PBEsol": 19.6, "LDA": 21.4}, {"member": "0%", "note": "By formal charges, its ions' shifts give a polarisation in µC/cm² of 14.5 in r²SCAN+rVV10, 16.1 in PBEsol and 15.5 in the LDA. Its own record lists a doubt.", "r²SCAN+rVV10": 12.7, "PBEsol": 9.5, "LDA": 14.2}, {"member": "+2%", "note": "By formal charges, its ions' shifts give a polarisation in µC/cm² of 13.6 in r²SCAN+rVV10, 14.1 in PBEsol and 16.8 in the LDA. Its own record lists a doubt.", "r²SCAN+rVV10": 9.3, "PBEsol": 8.9, "LDA": 4.2}], "agreement": {"margin": 0.4, "all methods": {"on_each_member's_sign": {"agree": 3, "disagree": 0}, "on_each_pair's_order": {"agree": 3, "disagree": 0}}, "PBEsol against r²SCAN+rVV10": {"on_each_member's_sign": {"agree": 3, "disagree": 0}, "on_each_pair's_order": {"agree": 3, "disagree": 0}, "mean_difference": -1.87, "mean_absolute_difference_as_percent_of_the_mean_size": 12.8, "mean_absolute_difference_in_changes_between_members_as_percent_of_their_mean_size": 22.8}, "LDA against r²SCAN+rVV10": {"on_each_member's_sign": {"agree": 3, "disagree": 0}, "on_each_pair's_order": {"agree": 3, "disagree": 0}, "mean_difference": -1.27, "mean_absolute_difference_as_percent_of_the_mean_size": 15.6, "mean_absolute_difference_in_changes_between_members_as_percent_of_their_mean_size": 53.7}}}, {"quantity": "the permittivity between fields of ±1 MV/cm normal to the film", "methods_and_checks": ["DFT in VASP at 0 K, in small ordered cells, from structures that the learned potential PET-MAD proposed. Each functional has its own relaxations. Of the checks against measurements that bear on such cells, r²SCAN+rVV10 passed none and missed 1, as the members' records say. A doped cell is one arrangement in one shape of cell, either of which can decide the sign of a change."], "members": [{"member": "−2%", "note": "Its own record lists a doubt.", "r²SCAN+rVV10": 66.3, "PBEsol": 73.2, "LDA": 70.9}, {"member": "0%", "note": "Its own record lists a doubt.", "r²SCAN+rVV10": 74.2, "PBEsol": 81.9, "LDA": 65.2}, {"member": "+2%", "note": "Its own record lists a doubt.", "r²SCAN+rVV10": 49.0, "PBEsol": 49.9, "LDA": 46.2}], "agreement": {"margin": 2.0, "all methods": {"on_each_member's_sign": {"agree": 3, "disagree": 0}, "on_each_pair's_order": {"agree": 2, "disagree": 1}}, "PBEsol against r²SCAN+rVV10": {"on_each_member's_sign": {"agree": 3, "disagree": 0}, "on_each_pair's_order": {"agree": 3, "disagree": 0}, "mean_difference": 5.17, "mean_absolute_difference_as_percent_of_the_mean_size": 8.2, "mean_absolute_difference_in_changes_between_members_as_percent_of_their_mean_size": 27.0}, "LDA against r²SCAN+rVV10": {"on_each_member's_sign": {"agree": 3, "disagree": 0}, "on_each_pair's_order": {"agree": 2, "disagree": 1}, "mean_difference": -2.4, "mean_absolute_difference_as_percent_of_the_mean_size": 8.7, "mean_absolute_difference_in_changes_between_members_as_percent_of_their_mean_size": 54.0}}}, {"quantity": "the gap, in eV", "methods_and_checks": ["DFT in VASP at 0 K, in small ordered cells, from structures that the learned potential PET-MAD proposed. Each functional has its own relaxations, but for the hybrids and any G₀W₀, which are on the r²SCAN+rVV10 structures. Of the checks against measurements that bear on such cells, HSE06 passed 1 and missed none, as the members' records say. A doped cell is one arrangement in one shape of cell, either of which can decide the sign of a change."], "members": [{"member": "−2%", "note": "Its own record lists a doubt.", "r²SCAN+rVV10": 2.66, "PBEsol": 2.29, "LDA": 2.26, "HSE06": 3.89, "dielectric-dependent hybrid": 3.8}, {"member": "0%", "note": "Its own record lists a doubt.", "r²SCAN+rVV10": 2.58, "PBEsol": 2.21, "LDA": 2.19, "HSE06": 3.78, "dielectric-dependent hybrid": 3.65}, {"member": "+2%", "note": "Its own record lists a doubt.", "r²SCAN+rVV10": 2.6, "PBEsol": 2.25, "LDA": 2.19, "HSE06": 3.81, "dielectric-dependent hybrid": 3.72}], "agreement": {"margin": 0.02, "all methods": {"on_each_member's_sign": {"agree": 3, "disagree": 0}, "on_each_pair's_order": {"agree": 2, "disagree": 0, "too_close_to_tell": 1}}, "PBEsol against r²SCAN+rVV10": {"on_each_member's_sign": {"agree": 3, "disagree": 0}, "on_each_pair's_order": {"agree": 2, "disagree": 0, "too_close_to_tell": 1}, "mean_difference": -0.363, "mean_absolute_difference_as_percent_of_the_mean_size": 13.9, "mean_absolute_difference_in_changes_between_members_as_percent_of_their_mean_size": 25.0}, "LDA against r²SCAN+rVV10": {"on_each_member's_sign": {"agree": 3, "disagree": 0}, "on_each_pair's_order": {"agree": 2, "disagree": 0, "too_close_to_tell": 1}, "mean_difference": -0.4, "mean_absolute_difference_as_percent_of_the_mean_size": 15.3, "mean_absolute_difference_in_changes_between_members_as_percent_of_their_mean_size": 25.0}, "HSE06 against r²SCAN+rVV10": {"on_each_member's_sign": {"agree": 3, "disagree": 0}, "on_each_pair's_order": {"agree": 2, "disagree": 0, "too_close_to_tell": 1}, "mean_difference": 1.21, "mean_absolute_difference_as_percent_of_the_mean_size": 46.4, "mean_absolute_difference_in_changes_between_members_as_percent_of_their_mean_size": 37.5}, "dielectric-dependent hybrid against r²SCAN+rVV10": {"on_each_member's_sign": {"agree": 3, "disagree": 0}, "on_each_pair's_order": {"agree": 2, "disagree": 0, "too_close_to_tell": 1}, "mean_difference": 1.11, "mean_absolute_difference_as_percent_of_the_mean_size": 42.5, "mean_absolute_difference_in_changes_between_members_as_percent_of_their_mean_size": 87.5}}}]}